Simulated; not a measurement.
{"formula": "C30H24CdN4O8", "space_group": "P-1", "property": "relaxed structure and formation energy", "method": {"name": "r²SCAN+rVV10", "program": "dft", "known_error": "On molecular and organic crystals with hydrogen in our tests, none with a Hubbard U, it put 14 formation energies 0.1 eV per atom below their measured enthalpies, and made volumes 5% too small, on average. Its competing phases and elements may have used one too. Put on one zero, their energies agreed within 0.13 meV per atom in nine of ten, but about one magnetic run in fifty ended in another state."}, "notes": ["The hull is built from a list of measured and predicted phases of these elements, in the same method. Most of those were relaxed by a learned potential and then loosely by DFT, which in a few left the potential's cell as it was.", "The formation energy leaves out zero-point energy, which matters with so much hydrogen, and in our tests those of compounds rich in N–H bonds lay 0.06 to 0.19 eV per atom below their measured enthalpies.", "An organic compound can lie far above the hull and still keep, since its bonds change only over high barriers.", "The groups are judged by their atoms' distances, and leave out bonds to metals.", "A label such as N1 counts that element's sites, in the structure's order.", "The formation energy is relative to N₂ molecules, H₂ molecules, hcp Cd, graphite and O₂ molecules.", "Our list of phases has no other structure of this formula, so none was compared.", "The gap in r²SCAN+rVV10 is typically 20 to 30% too narrow, by our tests."], "values": {"formation_energy_eV_per_atom": -0.289, "energy_above_hull_meV_per_atom": 167, "cohesive_energy_eV_per_atom": 5.22, "band_gap_eV": 2.62, "gap_is_direct": false, "least_direct_gap_eV": 2.64, "density_g_per_cm3": 1.73, "volume_Å3_per_atom": 9.78, "magnetic_order": "none", "covalent_groups_of_non_metals_per_formula_unit": {"C10H8N2": 1, "C10H6NO3": 2, "H2O": 2}, "dimensions_of_bonding": 1, "is_polar": false, "nearest_neighbours_Å": {"H–O": 0.99, "N–H": 1.03, "H–C": 1.08, "C–O": 1.25, "N–C": 1.34, "C–C": 1.36, "Cd–O": 2.29}, "neighbours": {"N1": "2 C at 1.34 Å (118° apart) and 1 Cd at 2.30 Å", "N2": "1 H at 1.03 Å and 2 C at 1.36 and 1.37 Å (C–N–C 125°)", "H1, H3, H5, H6, H7, H8, H10, H11 and H12": "1 C at 1.08 to 1.09 Å", "H2": "1 N at 1.03 Å, facing 1 O at 1.89 Å (N–H···O 159°)", "H4 and H9": "1 O at 0.99 Å, facing 1 O at 1.70 Å (O–H···O 167 to 168°)", "Cd": "4 O (2 at 2.29 and 2 at 2.36 Å) and 2 N at 2.30 Å [CdO₄N₂ octahedron, angles 84 to 96°]", "C1, C11 and C15": "3 C at 1.36 to 1.51 Å", "C2 and C5": "1 H at 1.08 Å, 1 N at 1.34 Å and 1 C at 1.38 Å (N–C–C 123°)", "C3, C4, C6, C7, C10, C12 and C14": "1 H at 1.08 to 1.09 Å and 2 C at 1.36 to 1.43 Å (C–C–C 119 to 121°)", "C8": "1 O at 1.26 Å, 1 N at 1.36 Å and 1 C at 1.43 Å", "C9": "1 N at 1.37 Å and 2 C at 1.40 and 1.41 Å", "C13": "2 O at 1.25 and 1.26 Å (128° apart) and 1 C at 1.51 Å", "O1": "2 H at 0.99 Å (106° apart) and 1 Cd at 2.36 Å", "O2 and O4": "1 C at 1.25 to 1.26 Å", "O3": "1 C at 1.26 Å and 1 Cd at 2.29 Å (C–O–Cd 127°)"}, "lowest_mixture_of_other_formulas": [{"formula": "C", "share_of_atoms": 0.44}, {"formula": "NH3·H2O", "space_group": "Pbca", "share_of_atoms": 0.313, "formation_energy_eV_per_atom": -0.675}, {"formula": "(NH4)2CO3·H2O", "space_group": "Pnma", "share_of_atoms": 0.127, "formation_energy_eV_per_atom": -0.855, "structure_is_from": "OQMD"}, {"formula": "Cd(OH)2", "space_group": "Cm", "share_of_atoms": 0.075, "formation_energy_eV_per_atom": -1.19, "structure_is_from": "the Materials Project"}, {"formula": "H2O", "space_group": "R-3", "share_of_atoms": 0.045, "formation_energy_eV_per_atom": -1.067, "structure_is_from": "the Materials Project"}], "energy_above_that_mixture_meV_per_atom": 167}, "structure": {"cell": {"a": 8.487, "b": 9.474, "c": 9.407, "alpha": 103.8, "beta": 103.28, "gamma": 108.87}, "sites": [["N", "2i", 0.0119, 0.8121, 0.8019], ["N", "2i", 0.1823, 0.9209, 0.4689], ["H", "2i", 0.0652, 0.7286, 0.1784], ["H", "2i", 0.0662, 0.9181, 0.4028], ["H", "2i", 0.1742, 0.1632, 0.3626], ["H", "2i", 0.1931, 0.1882, 0.8497], ["H", "2i", 0.1934, 0.3782, 0.579], ["H", "2i", 0.179, 0.5277, 0.0798], ["H", "2i", 0.2053, 0.5576, 0.747], ["H", "2i", 0.2012, 0.7732, 0.9493], ["H", "2i", 0.2868, 0.2427, 0.0314], ["H", "2i", 0.4194, 0.4955, 0.2566], ["H", "2i", 0.4435, 0.0875, 0.8413], ["H", "2i", 0.4552, 0.3391, 0.4656], ["Cd", "1a", 0, 0, 0], ["C", "2i", 0.0025, 0.565, 0.5631], ["C", "2i", 0.0947, 0.2306, 0.3435], ["C", "2i", 0.1043, 0.3522, 0.4647], ["C", "2i", 0.1149, 0.612, 0.7154], ["C", "2i", 0.1153, 0.7343, 0.8302], ["C", "2i", 0.1712, 0.7143, 0.255], ["C", "2i", 0.2359, 0.6036, 0.2007], ["C", "2i", 0.2455, 0.0197, 0.6193], ["C", "2i", 0.2451, 0.8107, 0.4116], ["C", "2i", 0.3724, 0.585, 0.3005], ["C", "2i", 0.3829, 0.794, 0.5141], ["C", "2i", 0.3905, 0.008, 0.7219], ["C", "2i", 0.4058, 0.1222, 0.2116], ["C", "2i", 0.4434, 0.6781, 0.4553], ["C", "2i", 0.4532, 0.8965, 0.6728], ["O", "2i", 0.1756, 0.221, 0.9506], ["O", "2i", 0.1737, 0.1123, 0.6604], ["O", "2i", 0.2546, 0.0105, 0.1611], ["O", "2i", 0.4513, 0.2449, 0.1764]], "relaxed_in": "r²SCAN+rVV10", "before_relaxation": {"source": "a measured one from the Crystallography Open Database", "space_group": "P-1", "cell": {"a": 8.584, "b": 9.657, "c": 9.767, "alpha": 106.03, "beta": 104.66, "gamma": 107.78}, "sites": [["N", "2i", 0.013, 0.8121, 0.8029], ["N", "2i", 0.1835, 0.9228, 0.4757], ["H", "2i", 0.0835, 0.7294, 0.1955], ["H", "2i", 0.0984, 0.9293, 0.4125], ["H", "2i", 0.1603, 0.1764, 0.3623], ["H", "2i", 0.1764, 0.178, 0.8665], ["H", "2i", 0.1756, 0.3776, 0.5614], ["H", "2i", 0.1865, 0.5444, 0.1032], ["H", "2i", 0.187, 0.5621, 0.7367], ["H", "2i", 0.1897, 0.7642, 0.9287], ["H", "2i", 0.2731, 0.2401, 0.0256], ["H", "2i", 0.4118, 0.5149, 0.2674], ["H", "2i", 0.443, 0.0789, 0.8287], ["H", "2i", 0.4694, 0.3302, 0.4764], ["Cd", "1a", 0, 0, 0], ["C", "2i", 0.0032, 0.5655, 0.5635], ["C", "2i", 0.0906, 0.2309, 0.3418], ["C", "2i", 0.1001, 0.3516, 0.4626], ["C", "2i", 0.1135, 0.6127, 0.7134], ["C", "2i", 0.1147, 0.7348, 0.8288], ["C", "2i", 0.1735, 0.7181, 0.2617], ["C", "2i", 0.235, 0.608, 0.207], ["C", "2i", 0.2458, 0.0213, 0.6252], ["C", "2i", 0.2463, 0.8133, 0.4174], ["C", "2i", 0.3704, 0.5899, 0.3056], ["C", "2i", 0.3826, 0.7978, 0.5181], ["C", "2i", 0.3911, 0.0097, 0.7265], ["C", "2i", 0.4035, 0.1165, 0.2094], ["C", "2i", 0.4415, 0.683, 0.4583], ["C", "2i", 0.4539, 0.9016, 0.6776], ["O", "2i", 0.1711, 0.2127, 0.9553], ["O", "2i", 0.1753, 0.1125, 0.6675], ["O", "2i", 0.252, 0.0136, 0.1635], ["O", "2i", 0.4486, 0.2328, 0.176]]}}, "measured": ["Measured at 298 K: a = 8.584 Å, b = 9.657 Å, c = 9.767 Å, α = 106.03°, β = 104.66° and γ = 107.78° (Qin et al., CrystEngComm, 2012; COD 7214726). The relaxed volume is 4.9% smaller. In the measured cell, the relaxed fractional coordinates put every atom but H within 0.12 Å of its measured place, and every H within 0.27 Å. A measured place of H is often rough, above all where it was found with X-rays, which hardly see H and put it too near the atom that it is bonded to."], "notes_on_the_results": {"notes": ["DFT reaches this structure both by itself and after a learned potential has taken the relaxation's first steps. No distortion of lower symmetry was looked for, except any that an order of spins or orbitals brings, so the crystal may be unstable against one.", "The strongest bonds, judged by their lengths, form chains, and the shortest contact between those is H–O at 1.70 Å. Between atoms other than H it is O–O at 2.67 Å.", "No moments survive from a start with parallel spins.", "The band gap is indirect, from the zone-boundary point k = (−0.5, 0.5, 0.5) to the zone-boundary point k = (0.5, 0, 0). The least direct gap lies at the zone-boundary point k = (0.5, 0, 0). Here k is in the reciprocal axes of the conventional cell."]}, "run_times": {"relaxation_and_ground_state": ["The learned potential PET-MAD, first guess at the structure, which DFT may not use (67 atoms): 48 s on 4 vCPUs (AMD EPYC).", "r²SCAN+rVV10 single point, 2 runs (67 atoms, 18 k-points, spin-polarised): 16 to 24 s each on 16 vCPUs (AMD EPYC).", "r²SCAN+rVV10 relaxation, 4 runs (67 atoms): from 15 s (18 k-points, 2 steps) to 55 s (18 k-points, 13 steps) on 16 vCPUs (AMD EPYC), summing to 2.4 min.", "r²SCAN+rVV10 single point with band energies, 2 runs (67 atoms, 18 k-points): 22 s (bands at 37 k-points) and 35 s (bands at 82 k-points) on 16 vCPUs (AMD EPYC).", "Together these used 67 vCPU-minutes."]}}